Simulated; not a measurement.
{"formula": "Na2CrO4", "space_group": "Cmcm", "property": "Seebeck coefficient against doping and temperature", "of": {"carriers": "electrons"}, "method": {"name": "Boltzmann equation at a constant relaxation time, on HSE06's bands with spin–orbit coupling, as our own script fitted them to its levels and r²SCAN's", "program": "The DFT code and BoltzTraP2 26.3.1", "known_error": "In our only tests with gaps over 1 eV in r²SCAN, on three oxides and TiCoSb, whose gaps reach 2.2 eV, it fell short of all 14 measured coefficients, typically by a third."}, "notes": ["BoltzTraP2 interpolated the bands from 91 k-points that symmetry leaves distinct, and misses further points near the edges by about 2 meV.", "Each mass is that of one parabolic band with as many electrons and the same conductivity or Seebeck coefficient.", "The values without an axis are for grains of all orientations side by side.", "While one sign of carrier conducts, the coefficient depends on how the relaxation time changes with energy, and not on its length. The second set of values has scattering in proportion to the density of states, which in doped crystals missed measurements by more, nearly always falling short, and sometimes had the wrong sign.", "Doping only moves the Fermi level in the static crystal's bands, which is crude at 10²¹ per cm³. Phonon drag and polarons are left out, and whether the crystal can be so doped or so heated isn't calculated.", "The remaining notes are on the crystal's structure and ground state.", "In a chromate or an alkali metal's vanadate, the gap in r²SCAN can be too wide, as four were by 15 to 23% in our tests."], "caution": "Some of these results are doubtful; see the notes after them.", "structure": {"cell": {"a": 5.839, "b": 9.152, "c": 7.085}, "sites": [["Na", "4a", 0, 0, 0], ["Na", "4c", 0, 0.3139, 0.25], ["Cr", "4c", 0, 0.6458, 0.25], ["O", "8f", 0, 0.2506, 0.5629], ["O", "8g", 0.2297, 0.5405, 0.25]], "relaxed_in": "r²SCAN", "starting_structure": "a measured one from the Crystallography Open Database"}, "values": {"net_doping_per_cm3": [1e+18, 1e+19, 1e+20, 1e+21], "seebeck_coefficient_microvolt_per_K": {"300 K": [-714, -516, -320, -142], "600 K": [-799, -600, -402, -209], "900 K": [-838, -640, -442, -245]}, "seebeck_coefficient_with_scattering_by_density_of_states_microvolt_per_K": {"300 K": [-636, -439, -247, -86], "600 K": [-736, -538, -341, -152], "900 K": [-790, -591, -393, -198]}, "seebeck_coefficient_by_axis_microvolt_per_K": {"a": {"300 K": [-740, -542, -344, -154], "600 K": [-803, -605, -407, -209], "900 K": [-839, -641, -442, -244]}, "b": {"300 K": [-691, -493, -297, -118], "600 K": [-780, -582, -384, -193], "900 K": [-824, -626, -427, -231]}, "c": {"300 K": [-714, -516, -321, -148], "600 K": [-806, -607, -410, -217], "900 K": [-845, -646, -448, -251]}}, "conductivity_over_relaxation_time_1e18_per_ohm_m_s": {"300 K": [0.0074, 0.074, 0.73, 6.6], "600 K": [0.0053, 0.053, 0.53, 4.9], "900 K": [0.0038, 0.038, 0.37, 3.5]}, "conductivity_over_relaxation_time_by_axis_1e18_per_ohm_m_s": {"a": {"300 K": [0.0055, 0.055, 0.55, 5.7], "600 K": [0.0044, 0.044, 0.44, 4.2], "900 K": [0.0032, 0.032, 0.31, 3.0]}, "b": {"300 K": [0.0065, 0.065, 0.64, 5.1], "600 K": [0.0039, 0.039, 0.39, 3.4], "900 K": [0.0026, 0.026, 0.26, 2.4]}, "c": {"300 K": [0.01, 0.1, 1.0, 9.1], "600 K": [0.0076, 0.076, 0.75, 7.0], "900 K": [0.0055, 0.055, 0.55, 5.2]}}, "fermi_level_above_the_conduction_band_bottom_eV": {"300 K": [-0.15, -0.09, -0.02, 0.05], "600 K": [-0.36, -0.24, -0.12, 0.01], "900 K": [-0.6, -0.43, -0.25, -0.06]}, "conductivity_mass_in_electron_masses": {"300 K": [3.8, 3.8, 3.9, 4.3], "600 K": [5.3, 5.3, 5.3, 5.8], "900 K": [7.5, 7.5, 7.5, 8.0]}, "seebeck_mass_in_electron_masses": {"300 K": [5.5, 5.5, 5.5, 5.7], "600 K": [5.3, 5.3, 5.3, 5.2], "900 K": [4.8, 4.8, 4.8, 4.7]}, "highest_power_factor_over_relaxation_time_1e10_W_per_m_K2_s": {"300 K": 13, "600 K": 21, "900 K": 21}, "doping_at_that_power_factor_per_cm3": {"300 K": 9e+20, "600 K": 1e+21, "900 K": 1e+21}, "seebeck_coefficient_at_that_power_factor_microvolt_per_K": {"300 K": -153, "600 K": -209, "900 K": -245}, "gap_of_these_bands_eV": 4.28}, "ground_state": {"method": "r²SCAN", "program": "dft", "energy_above_hull_meV_per_atom": 0, "magnetic_order": "none"}, "notes_on_the_results": {"notes": ["The bands are r²SCAN's, corrected by a fit to HSE06's own levels at 38 k-points. Near the edges the fit misses a point that is left out of it by about 3 meV, on average.", "The bands have a gap of 4.28 eV, against a gap of 3.12 eV in r²SCAN with spin–orbit coupling.", "Within 0.3 eV of their bottom, the conduction bands have minima at the zone-boundary point k = (0, 1, 0) (one valley), at Γ (one valley, 0.02 eV higher), at a point near k = (0.06, 0.61, 0) (2 valleys, 0.11 eV higher), at the zone-boundary point k = (0, 0, 0.5) (one valley, 0.17 eV higher) and further off at other points. Here k is in the reciprocal axes of the conventional cell. Valleys with a barrier of under 15 meV between them count as one.", "The highest power factor is sought among the dopings of 10¹⁷ to 10²¹ per cm³ that give the coefficient the carriers' own sign, and leave the Fermi level within 0.5 eV of the gap. At 600 and 900 K it is still rising at one of those limits."]}, "run_times": {"this_property": ["r²SCAN+SOC single point with band energies, 4 runs (14 atoms, 48 k-points): from 6 s (bands at 3 k-points) to 19 s (bands at 78 k-points) on 16 vCPUs, summing to 42 s.", "Gaussian-process model of a hybrid's correction to the bands, 3 runs: 1 to 2 s each on 4 vCPUs (AMD EPYC), summing to 4 s.", "HSE06+SOC single point with band energies, 2 runs (14 atoms, 3×3×3 k-mesh, light settings): 59 s (bands at 12 k-points) and 60 s (bands at 18 k-points) on 16 vCPUs.", "BoltzTraP2, band interpolation and Boltzmann transport (14 atoms, 11 bands, 91 irreducible k-points): 5 s on 4 vCPUs (AMD EPYC).", "BoltzTraP2, band interpolation and search for valleys (14 atoms, 11 bands, 91 irreducible k-points): 2 s on 4 vCPUs (AMD EPYC).", "Together these used 44 vCPU-minutes."]}}